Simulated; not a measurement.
{"formula": "Th3As4", "space_group": "I-43d", "property": "pair of antisites", "of": {"defect": "As and Th on each other's sites", "charge": 0}, "method": {"name": "r²SCAN+rVV10 supercell, relaxed in a fixed cell", "program": "dft", "known_error": "It wasn't checked against measurement; in our tests larger cells changed it by up to 0.52 eV, and may change it by more where the two atoms aren't neighbours or leave their sites."}, "notes": ["Two nearby atoms of unlike elements, from among As and Th, were exchanged in a supercell of 70 atoms that repeats every 12.5 Å, and all atoms were relaxed in the fixed cell.", "This functional tends to spread electrons that may really be localised, with a distortion and a deep level, and no starting structure was made to localise a single one.", "Only the neutral defect was calculated, though in a crystal with a gap a charged one may cost less.", "The values leave out spin–orbit coupling.", "The remaining notes are on the crystal's structure and ground state.", "With spin–orbit coupling a gap in r²SCAN+rVV10 is usually too narrow, so it needn't be nearer the real one than the gap without."], "caution": "The crystal's structure or ground state is in some doubt; see the notes after the results.", "values": {"energy_to_exchange_two_nearby_atoms_eV": 10.5}, "structure": {"cell": {"a": 8.872}, "sites": [["Th", "12a", 0.375, 0, 0.25], ["As", "16c", 0.0782, 0.0782, 0.0782]], "relaxed_in": "r²SCAN+rVV10", "starting_structure": "a calculated one from the Materials Project"}, "ground_state": {"method": "r²SCAN+rVV10", "program": "dft", "energy_above_hull_meV_per_atom": 0, "magnetic_order": "none"}, "notes_on_the_results": {"notes": ["The cheapest pair that stays exchanged is As–Th (5.70 Å), whose exchange takes 10.50 eV.", "The mean distance to the atoms that were nearest to each site goes from 3.16 to 3.22 Å with Th on As's site (6 Th and 3 As, which end at 2.96 to 3.40 Å) and from 3.07 to 3.20 Å with As on Th's site (8 As, which end at 2.51 to 4.22 Å). Those atoms are each site's nearest before the swap, and needn't be so afterwards. The distances that shorten by 0.4 Å or more, to under 3.6 Å, are 1 As–Th from 4.15 to 3.43 Å, 2 As–As from 3.07 to 2.56 Å and 1 As–As from 3.02 to 2.62 Å. One As atom moves by 0.9 Å.", "The crystal's gap in r²SCAN+rVV10 is 0.51 eV, and the swap leaves 6.0 electrons in the conduction band or near it. Electrons or holes crowd the band of so small a cell, and an estimate of that, 0.16 eV, has been taken off the energy. Even so, the swap's energy can lie 0.5 eV from a lone one's.", "A learned potential (PET-OMat) gave DFT its first guesses, and found no other low minimum by pushing the atoms around this pair, leaving aside any in which it goes back. Also relaxed: As–Th (5.07 Å), 0.16 eV higher. As–Th (3.02 Å) and As–Th (3.12 Å) don't count, since on relaxing one of the two atoms goes back to its own site. But the exchange of As–Th (3.02 Å) then leaves another defect, with an atom of As 2.0 Å from the nearest As site. That takes only about 5.7 eV, on the relaxation's k-points and with no further check, so the crystal may disorder more easily than its swap suggests.", "The remaining notes are on the crystal's structure and ground state.", "At its size, the gap in r²SCAN+rVV10 is typically 20 to 40% too narrow, by our tests, and can be under half the real one."]}, "run_times": {"this_property": ["The learned potential PET-OMat, relaxations of a supercell with an antisite pair, 2 runs (70 atoms, 2 defect positions): 30 to 79 s each on 16 vCPUs.", "r²SCAN+rVV10 relaxation in a fixed cell, 5 runs (70 atoms, 2×2×2 k-mesh): from 92 s (4 steps) to 8.1 min (20 steps) on 16 vCPUs (Intel Xeon), summing to 23 min.", "r²SCAN+rVV10 single point, 10 runs (70 atoms): from 3.4 min (25 k-points) to 12 min (2×2×2 k-mesh, spin-polarised) on 16 vCPUs (Intel Xeon), summing to 66 min.", "r²SCAN+rVV10 single point (14 atoms, 40 k-points): 37 s on 4 vCPUs (Intel Xeon).", "Together these used 24 vCPU-hours.", "Its runs, timed or not, include those on the perfect crystal."]}}